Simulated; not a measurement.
{"formula": "Ca2CoRh2", "space_group": "Immm", "property": "electric field gradients and quadrupole couplings", "method": {"name": "r²SCAN", "program": "dft", "known_error": "In our tests on 74 crystals, none a known magnet or with a U, 83 quadrupole couplings lay typically 10% from the measured ones, but small ones can be far off, and in four salts with nearly degenerate d orbitals Fe's Mössbauer splittings were mostly 1.6 to 3 times too large."}, "notes": ["The gradients are for atoms at rest. Vzz is the tensor's principal value of largest size. A coupling is the size of eQVzz/h, for the isotope's tabulated quadrupole moment Q (Stone, IAEA, INDC(NDS)-0833, 2021).", "The gradients are those of the magnetic state, whose order, uneven filling of the orbitals or slight distortion can give a site a gradient or an asymmetry that the structure's symmetry forbids. Where it makes a site's atoms differ, the largest is given. An NQR line leaves out the hyperfine field of that order, which would split it.", "The remaining notes are on the crystal's structure and ground state.", "r²SCAN puts the magnetic metals Cr, Fe and Co too low in energy beside many of their compounds, so one that has been made can seem unstable, most of all where that element is among its competing phases.", "r²SCAN can give a metal moments that are too large, or that the real one lacks, and can choose the wrong order."], "caution": "Some of these results are doubtful; see the notes after them.", "values": {"sites": {"Ca": {"Vzz_1e21_V_per_m2": -3.22, "asymmetry": 0.48, "isotope": "43Ca", "quadrupole_coupling_size_MHz": 3.18, "highest_NQR_line_MHz": 0.665}, "Co": {"Vzz_1e21_V_per_m2": 4.99, "asymmetry": 0.53, "Vzz_axis": "along c", "isotope": "59Co", "quadrupole_coupling_size_MHz": 50.7, "highest_NQR_line_MHz": 10.6}, "Rh": {"Vzz_1e21_V_per_m2": -7.01, "asymmetry": 0.67}}}, "structure": {"cell": {"a": 4.01, "b": 5.496, "c": 8.952}, "sites": [["Ca", "4i", 0, 0, 0.2967], ["Co", "2b", 0, 0.5, 0.5], ["Rh", "4g", 0, 0.261, 0]], "relaxed_in": "r²SCAN", "starting_structure": "a calculated one from the Alexandria database"}, "ground_state": {"method": "r²SCAN", "program": "dft", "energy_above_hull_meV_per_atom": 42, "magnetic_order": "antiferromagnetic"}, "notes_on_the_results": {"notes": ["By Löwdin's projections, Co's d orbitals hold 7.58 electrons, and dxy + dx²−y² − (dxz + dyz)/2 − dz² is −0.08, with z along the axis of Vzz. These counts move charge from anions to cations, so they compare only between sites with like neighbours, and to about 0.03 electron. A positive imbalance makes Vzz more positive, but uneven p orbitals, which aren't counted, often outweigh it.", "At Ca and Rh, a coarser mesh of k-points may change the gradient by up to a quarter, or by 0.04 × 10²¹ V/m² where it is small."]}, "run_times": {"this_property": ["r²SCAN single point with electric field gradients, 2 runs (10 atoms, spin-polarised): 54 s (880 k-points) and 2.0 min (1,980 k-points) on 16 vCPUs (AMD EPYC).", "r²SCAN single point (10 atoms, 512 k-points, spin-polarised): 49 s on 16 vCPUs (AMD EPYC).", "Together these used 59 vCPU-minutes."]}}